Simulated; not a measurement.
{"material": "amorphous Si₇₀Al₁₃Zr₉Y₈ oxynitride with 38% N", "nominal_atomic_percent": {"Al": 5.01, "N": 23.34, "O": 38.08, "Si": 27.0, "Y": 3.09, "Zr": 3.47}, "how_its_cells_were_made": "The learned potential PET-MAD-S 1.6 cooled 6 melts of about 100 atoms (starting temperature 3800 to 4400 K) at 84 to 96 K/ps, with its pressure corrected to DFT's, to 45% of their starting temperature, and then to 300 K in a few ps. VASP, in r²SCAN+rVV10 without spin, then relaxed each glass's atoms and volume at 0 K. Springs kept the hot anions from pairing. So fast a quench leaves more disorder than a real glass has, and the composition may really crystallise or unmix.", "cell": "Number 3 of 6. One cell's values scatter about the glass's.", "atoms_in_the_cell": {"Al": 5, "N": 22, "O": 37, "Si": 26, "Y": 3, "Zr": 3}, "structure": {"method": "A learned potential's quench, last relaxed in r²SCAN+rVV10 by our DFT code.", "cubic_cell_side_angstrom": 10.595, "positions_angstrom": {"Al": [[5.72, 3.15, 5.16], [0.62, 1.08, 4.26], [6.21, 10.16, 9.12], [2.84, 5.61, 3.78], [5.49, 6.5, 5.23]], "N": [[1.04, 10.35, 3.1], [5.88, 8.27, 1.19], [3.27, 10.43, 7.76], [4.51, 6.17, 8.01], [6.3, 5.52, 1.89], [9.44, 8.48, 4.91], [2.91, 2.32, 3.39], [8.41, 4.01, 3.56], [6.04, 3.77, 8.61], [9.54, 9.59, 7.46], [8.46, 7.32, 0.97], [9.38, 0.75, 10.08], [7.65, 9.09, 9.56], [0.08, 2.45, 3.19], [0.34, 6.07, 0.23], [3.88, 6.03, 2.31], [5.63, 9.02, 7.77], [2.16, 10.31, 10.43], [7.58, 10.35, 4.96], [4.17, 0.67, 1.6], [5.69, 1.91, 3.83], [2.76, 7.93, 9.2]], "O": [[9.85, 5.47, 5.58], [10.28, 8.79, 10.02], [2.02, 6.76, 6.89], [4.96, 0.14, 5.6], [1.76, 1.67, 5.62], [3.46, 2.15, 9.9], [1.65, 8.97, 5.71], [6.03, 4.83, 4.56], [8.04, 6.37, 3.84], [4.67, 3.29, 1.75], [4.72, 9.89, 10.12], [6.83, 2.64, 6.34], [2.01, 4.32, 4.67], [2.01, 7.14, 4.14], [1.69, 4.32, 1.89], [1.62, 1.77, 1.12], [9.96, 5.99, 8.41], [9.75, 3.97, 1.29], [3.81, 6.12, 5.2], [4.08, 8.35, 5.86], [5.98, 10.07, 2.95], [6.28, 1.18, 8.4], [5.78, 7.5, 3.78], [4.04, 3.06, 5.89], [1.99, 5.23, 8.87], [0.51, 1.38, 8.23], [4.56, 5.1, 10.45], [6.67, 0.32, 0.52], [10.49, 5.83, 2.99], [8.93, 10.13, 1.78], [6.66, 6.85, 6.57], [0.04, 3.58, 9.49], [0.3, 8.25, 1.76], [8.62, 2.56, 8.25], [8.2, 2.02, 1.73], [10.2, 0.45, 5.53], [6.52, 6.71, 9.33]], "Si": [[5.42, 5.2, 9.11], [9.38, 5.37, 4.1], [9.18, 9.69, 9.14], [8.24, 0.67, 0.86], [8.99, 9.93, 5.76], [4.76, 4.84, 1.43], [5.76, 7.37, 7.87], [10.05, 7.51, 0.52], [0.4, 5.19, 9.31], [6.12, 0.35, 4.41], [2.8, 6.56, 8.33], [2.98, 1.09, 0.39], [5.4, 10.08, 1.29], [9.23, 3.0, 2.49], [2.68, 2.9, 4.99], [7.11, 5.08, 3.29], [1.57, 2.77, 2.41], [9.96, 2.16, 9.06], [5.33, 7.0, 2.28], [7.2, 7.81, 0.03], [0.28, 5.09, 1.57], [3.19, 9.47, 9.36], [4.46, 9.68, 6.73], [4.45, 1.97, 2.69], [7.04, 2.62, 7.93], [2.69, 7.5, 5.64]], "Y": [[4.22, 2.14, 8.02], [9.12, 7.02, 6.8], [7.8, 8.64, 3.18]], "Zr": [[0.59, 8.55, 3.84], [1.13, 10.57, 7.01], [0.51, 10.26, 1.13]]}}, "density": {"method": "The volume that VASP's r²SCAN+rVV10 gave after the learned potential's quench.", "known_error": "It was 4% from the measured density (root mean square) in 45 oxide glasses and dense films.", "g_per_cm3": 3.22}, "thermal_conductivity": {"method": "Calculated by the harmonic theory of Allen and Feldman, in r²SCAN+rVV10 without spin, by our plane-wave PAW DFT code. That relaxed the cell's atoms again at its volume, to 0.003 eV/Å, and found its force constants by perturbation theory, at 500 eV and Γ. They were interpolated to 4×4×4 wavevectors, with the long-ranged forces of the Born charges. A mode's diffusivity sums its couplings to the others by the heat flux, and we gave that sum's delta function a Gaussian's standard deviation of 1.6 meV, which is four spacings of the lower half of the modes. The modes have Bose–Einstein statistics, and the structure is frozen at every temperature. Anharmonicity, the long free paths of sound waves, any electrons' heat and a film's interfaces are left out.", "known_error": "It usually reads low, and it failed its check on films. For about 55 bulk oxide glasses at room temperature, it gave a median 0.8 of the measured value, and 0.65 to 1.1 for eight in ten. About a quarter of those were measured as diffusivities, which we multiplied by our own heat capacities. For 19 oxide and nitride films the median was 0.8 too, but that range was 0.5 to 1.6, and it predicted the changes between one laboratory's films no better than assuming none. In–Zn and In–Ga–Zn oxides read 0.45 to 0.75, and no oxide of Hf or Zr could be checked. Other temperatures are nearly unchecked, and the cold values can be much lower still, as Si₃N₄'s was at 100 K.", "at_300_k_w_per_m_k": 0.938, "along_x_y_and_z_at_300_k_w_per_m_k": [0.851, 0.994, 0.968], "by_temperature_w_per_m_k": {"100 K": 0.395, "150 K": 0.592, "200 K": 0.741, "250 K": 0.853, "300 K": 0.938, "400 K": 1.05, "500 K": 1.12, "600 K": 1.16}}, "dielectric_response": {"method": "Perturbation theory in r²SCAN+rVV10 by our DFT code, on a shifted 2×2×2 mesh, with the ions' part from the harmonic modes at Γ. One soft mode can dominate that part in a cell.", "known_error": "These weren't themselves checked against measurements. In 356 oxide cells both constants were a median 2% above those of a method in VASP, whose static constant erred by about 25% against measured oxides. That one was 1.6 to 1.8 times too high for five of nine films with much La or Zr, and only 0.4 to 0.6 of the four highest measured constants, those of Nb₂O₅, SrTa₂O₆, LaLuO₃ and a bismuth borate.", "electronic_dielectric_constant": 3.34, "static_dielectric_constant": 8.83, "mean_born_charges_e": {"Al": 2.87, "N": -2.29, "O": -1.98, "Si": 3.27, "Y": 3.62, "Zr": 4.45}}, "run_times": ["r²SCAN+rVV10 relaxation, perturbation theory with a field and Allen–Feldman sums in our DFT code (96 atoms): 366 s on 16 vCPUs (AMD EPYC)."]}